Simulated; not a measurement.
{"formula": "Ag2ReBr6", "space_group": "R-3", "property": "band gap", "method": {"name": "HSE06, without phonons or spin–orbit coupling", "program": "dft", "known_error": "In our one test on a magnet of a 4d or 5d metal HSE06's gap was about 2 eV wider than the measured one, and in 44 magnetic insulators of 3d metals it missed by 0.7 eV on average."}, "notes": ["Whether the gap is direct is judged in the zone of the magnetic cell, which is twice as large as the crystal's primitive cell and folds its bands.", "Spin–orbit coupling, which is left out, may change this gap.", "The remaining notes are on the crystal's structure and ground state.", "The magnetic orders were compared without spin–orbit coupling, which is strong on Re, and can change which is lowest.", "r²SCAN+rVV10 can choose the wrong magnetic order, or give one to a crystal that really has none."], "caution": "The crystal's structure or ground state is in some doubt; see the notes after the results.", "structure": {"cell": {"a": 6.871, "c": 17.711}, "sites": [["Ag", "6c", 0, 0, 0.3051], ["Re", "3a", 0, 0, 0], ["Br", "18f", 0.0317, 0.3127, 0.083]], "relaxed_in": "r²SCAN+rVV10", "starting_structure": "a calculated one, made by putting other elements into a structure from the Materials Project or the Crystallography Open Database and relaxing it with the learned potential PET-OMat"}, "values": {"band_gap_eV": 2.32, "gap_type": "indirect", "least_direct_gap_eV": 2.39, "band_gap_with_spin_orbit_eV": null}, "ground_state": {"method": "r²SCAN+rVV10", "program": "dft", "energy_above_hull_meV_per_atom": 0, "band_gap_eV": 1.39, "band_gap_with_spin_orbit_eV": 1.26, "magnetic_order": "antiferromagnetic"}, "notes_on_the_results": {"notes": ["HSE06 with spin–orbit coupling isn't set up here for magnets. The change that the coupling makes in r²SCAN+rVV10 would leave a gap of 2.19 eV, but what it does to this partly filled shell there needn't hold in HSE06.", "The remaining notes are on the crystal's structure and ground state.", "The crystal's relaxation moved far from the starting structure.", "A non-collinear magnetic order, of which none was calculated, is likely to be lower.", "In its magnetic order, a distortion shifts atoms by up to 0.01 Å, which is averaged out in the structure that is given."]}, "run_times": {"this_property": ["HSE06 single point with band energies (18 atoms, 18 k-points, bands at 7 k-points, spin-polarised): 72 s on 16 vCPUs (AMD EPYC)."]}}